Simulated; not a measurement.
{"formula": "Sr8PdAu2", "space_group": "C2/m", "property": "orbital make-up of the electronic states", "method": {"name": "r²SCAN, with Löwdin's projections of the states", "program": "our DFT code", "known_error": "In our tests on 61 crystals, our DFT code and VASP agreed within 0.05 eV on a centre and 1 point on a share nine times in ten, but another choice of orbitals often changes a share by 10 to 60% of itself, and typically moves a centre by 0.1 eV, or by 0.3 for an early metal's d and 0.7 for a metal's p."}, "notes": ["Our DFT code projects the states on free atoms' orbitals, made orthogonal by Löwdin's method, and our own script averages over energy, so counts and shares are approximate.", "A shell's centre is the mean energy of the middle 80% of its filled states, over all its element's atoms, and its marks are the means around their 10% and 90% points. Its count includes its share of the bonds, so a formally empty shell has one too.", "Energies are from the Fermi level, and states are counted down to −12 eV. A shell may have gaps between its marks, so its centre is a mean and needn't be a level. Weight in a distant band can pull a mark far out, and the centre too.", "Densities of states are of both spins, and are converged to about 5%, except beside narrow peaks and in dips. Those at the Fermi level are averaged over about 0.1 eV, so beside a steep edge they take in its tail.", "The rest of the states lies in shells that aren't named, such as most elements' outer s, or in no orbital, as between the atoms. Most metals' empty p shells aren't projected on, so their neighbours' counts and shares take in part of that weight.", "The empty d shell of Sr is projected on for the shares, and not for the counts.", "The d shell of Sr is wide enough to take in part of the neighbours' states, so its weight at the Fermi level can be too high.", "These states are calculated without spin–orbit coupling, which would split Au 5d."], "values": {"filled_shells": {"Pd 4d": {"electrons_per_atom": 9.8, "centre_eV": -3.11, "lower_mark_eV": -3.2, "upper_mark_eV": -3.0}, "Au 5d": {"electrons_per_atom": 9.9, "centre_eV": -4.8, "lower_mark_eV": -4.9, "upper_mark_eV": -4.7}}, "states_at_the_fermi_level_per_eV_per_atom": 0.65, "mean_states_per_eV_per_atom_in_ranges_from_the_fermi_level": {"−1.5 to 0 eV": 0.56, "−0.3 to 0 eV": 0.6, "0 to 0.3 eV": 0.84, "0 to 1.5 eV": 1.14}, "shares_at_the_fermi_level_percent": {"Sr 4d": 69, "Au 5d": 1, "Pd 4d": 1, "the rest": 30}, "states_at_the_fermi_level_per_eV_per_atom_of_its_element": {"Sr 4d": 0.62, "Pd 4d": 0.048, "Au 5d": 0.029}}, "structure": {"cell": {"a": 13.513, "b": 9.655, "c": 7.477, "beta": 107.71}, "sites": [["Sr", "4i", 0.135, 0, 0.7497], ["Sr", "4i", 0.4219, 0, 0.2332], ["Sr", "8j", 0.1457, 0.2058, 0.253], ["Pd", "2a", 0, 0, 0], ["Au", "4i", 0.3139, 0, 0.5527]], "relaxed_in": "r²SCAN", "starting_structure": "a calculated one from the Alexandria database"}, "ground_state": {"method": "r²SCAN", "program": "our DFT code", "energy_above_hull_meV_per_atom": 21, "magnetic_order": "none"}, "notes_on_the_results": {"notes": ["Within 1.5 eV of the Fermi level the density of states, per eV and atom and averaged over about 0.1 eV, is highest (1.43) at +1.00 eV. Within 1.5 eV of the Fermi level it is lowest (0.43) at −1.00 eV."]}, "run_times": {"this_property": ["Our DFT code, r²SCAN single point with density of states, 2 runs (11 atoms, 5×5×5 k-mesh, 9×9×9 k-mesh for the density of states): 63 to 78 s each on 16 vCPUs (AMD EPYC).", "Of these, the runs added for the analysis of the shells (methods run: r²SCAN) used 17 vCPU-minutes.", "Of these, the runs added for the analysis of the Fermi level (methods run: r²SCAN) used 21 vCPU-minutes.", "A calculation may also rest on runs that weren't added for it."]}}